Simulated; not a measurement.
{"formula": "C11H11BrO2S", "space_group": "P-1", "property": "effective masses", "method": {"name": "r²SCAN+rVV10 without spin–orbit coupling or phonons, as the bare bands' conductivity masses, averaged over each edge's carriers at 300 K", "program": "The DFT code and BoltzTraP2 26.3.1"}, "notes": ["A carrier's mass is the harmonic mean over directions.", "The distance to the next band is the least at one k-point, among the states within 0.1 eV of the edge.", "Coordinates of k are in the reciprocal axes of the conventional cell.", "The remaining notes are on the crystal's structure and ground state.", "In a crystal of molecules, the gap in r²SCAN+rVV10 was typically 35 to 45% narrower than by G₀W₀ in our tests."], "structure": {"cell": {"a": 4.835, "b": 9.675, "c": 12.587, "alpha": 105.65, "beta": 96.92, "gamma": 101.46}, "sites": [["C", "2i", -0.0021, 0.2062, 0.3047], ["C", "2i", -0.0084, 0.073, 0.2259], ["C", "2i", 0.0549, 0.2542, 0.6408], ["C", "2i", 0.0915, 0.1967, 0.5242], ["C", "2i", 0.0998, 0.7694, 0.2843], ["C", "2i", 0.1568, 0.3401, 0.2992], ["C", "2i", 0.152, 0.0737, 0.1417], ["C", "2i", 0.2814, 0.3416, 0.6038], ["C", "2i", 0.3117, 0.3388, 0.2133], ["C", "2i", 0.3154, 0.2063, 0.1346], ["C", "2i", 0.4952, 0.2085, 0.046], ["H", "2i", 0.1368, 0.0294, 0.7688], ["H", "2i", 0.1595, 0.4425, 0.3619], ["H", "2i", 0.1492, -0.0301, 0.0806], ["H", "2i", 0.1844, 0.1021, 0.4987], ["H", "2i", 0.2507, 0.4437, 0.589], ["H", "2i", 0.2801, 0.8628, 0.2983], ["H", "2i", 0.28, 0.7807, 0.9193], ["H", "2i", 0.435, 0.4419, 0.207], ["H", "2i", 0.4244, 0.1074, 0.9753], ["H", "2i", 0.5022, 0.3392, 0.6296], ["H", "2i", 0.5108, 0.6973, 0.9854], ["O", "2i", 0.2559, 0.6569, 0.5414], ["O", "2i", 0.3961, 0.9332, 0.6107], ["S", "2i", 0.1776, 0.796, 0.5812], ["Br", "2i", 0.0132, 0.639, 0.1347]], "relaxed_in": "r²SCAN+rVV10", "starting_structure": "a measured one from the Crystallography Open Database"}, "values": {"electron_mass_mₑ": 3.7, "electron_masses_by_direction_mₑ": {"at 13° from c": 2.1, "at 15° from the normal to the ac plane": 3.7, "at 24° from a": 13}, "electron_density_of_states_mass_mₑ": 5.4, "effective_density_of_conduction_states_at_300_K_per_cm3": 3.1e+20, "conduction_bottom_at": "zone-boundary point k = (0.5, 0, 0)", "distance_to_the_next_conduction_band_eV": 0.12, "hole_mass_mₑ": 3.2, "hole_masses_by_direction_mₑ": {"at 20° from a": 1.9, "at 13° from [101]": 3.1, "at 12° from the normal to the ac plane": 10}, "hole_density_of_states_mass_mₑ": 3.3, "effective_density_of_valence_states_at_300_K_per_cm3": 1.5e+20, "valence_top_at": "zone-boundary point k = (0.5, 0, 0)", "distance_to_the_next_valence_band_eV": 0.03}, "ground_state": {"method": "r²SCAN+rVV10", "program": "dft", "energy_above_hull_meV_per_atom": 274, "magnetic_order": "none"}, "notes_on_the_results": {"notes": ["The remaining notes are on the crystal's structure and ground state.", "Its volume ends 5% smaller than in the measured structure from which it began. The calculation leaves out thermal and zero-point expansion."], "on_the_method": {"known_error": "We have no test on crystals of molecules or on bands as narrow as its electrons' and holes', whose masses depend strongly on the functional, and whose real carriers often hop as small polarons."}}, "run_times": {"this_property": ["r²SCAN+rVV10 single point with band energies, 6 runs (52 atoms, 24 k-points): from 9 s (bands at 1 k-point) to 39 s (bands at 320 k-points) on 16 vCPUs (AMD EPYC), summing to 2.6 min.", "BoltzTraP2, band interpolation and Boltzmann transport (52 atoms, 7 bands, 580 irreducible k-points): 6 s on 4 vCPUs (AMD EPYC).", "Together these used 42 vCPU-minutes."]}}